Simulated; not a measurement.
{"formula": "Rh4Zn3Al", "space_group": "P4/mmm", "property": "electric field gradients and quadrupole couplings", "method": {"name": "r²SCAN", "program": "dft", "known_error": "In our tests on 74 crystals, 83 quadrupole couplings of various elements lay typically 10% from the measured ones, and within 25% four times in five, though small ones can be far off."}, "notes": ["The gradients are for atoms at rest. Vzz is the tensor's principal value of largest size. A coupling is the size of eQVzz/h, for the isotope's tabulated quadrupole moment Q (Stone, IAEA, INDC(NDS)-0833, 2021). A site's number counts its element's sites in the structure's order."], "values": {"sites": {"Rh1": {"Vzz_1e21_V_per_m2": 0.59, "asymmetry": 0.0}, "Rh2": {"Vzz_1e21_V_per_m2": null}, "Zn1": {"Vzz_1e21_V_per_m2": -0.1, "asymmetry": 0.0, "isotope": "67Zn", "quadrupole_coupling_size_MHz": 0.293, "highest_NQR_line_MHz": 0.088}, "Zn2": {"Vzz_1e21_V_per_m2": 0.15, "asymmetry": 0.0, "isotope": "67Zn", "quadrupole_coupling_size_MHz": 0.428, "highest_NQR_line_MHz": 0.128}, "Al": {"Vzz_1e21_V_per_m2": -0.08, "asymmetry": 0.0, "Vzz_axis": "along c", "isotope": "27Al", "quadrupole_coupling_size_MHz": 0.282, "highest_NQR_line_MHz": 0.085}}}, "structure": {"cell": {"a": 2.978, "c": 11.946}, "sites": [["Rh", "2g", 0, 0, 0.1257], ["Rh", "2g", 0, 0, 0.3781], ["Zn", "1c", 0.5, 0.5, 0], ["Zn", "2h", 0.5, 0.5, 0.2487], ["Al", "1d", 0.5, 0.5, 0.5]], "relaxed_in": "r²SCAN", "starting_structure": "a calculated one from the Alexandria database"}, "ground_state": {"method": "r²SCAN", "program": "dft", "energy_above_hull_meV_per_atom": 1, "magnetic_order": "none"}, "notes_on_the_results": {"notes": ["In 10²¹ V/m², Vzz comes out as −0.14 (asymmetry 0.00) at Rh2. That isn't given as a value, since it changes much with the k-points.", "By Löwdin's projections, Al's p orbital along the axis of Vzz holds 0.83 electrons, and the two across it 0.72 each on average. These counts move charge from anions to cations, so they compare only between sites with like neighbours, and to about 0.03 electron. In our tests an imbalance of under 0.2 electron followed the gradient poorly.", "At Rh1, Zn1 and Zn2, a coarser mesh of k-points may change the gradient by up to a quarter, or by 0.04 × 10²¹ V/m² where it is small."]}, "run_times": {"this_property": ["r²SCAN single point with electric field gradients (8 atoms, 3,610 k-points): 17 s on 16 vCPUs (AMD EPYC).", "r²SCAN single point with electric field gradients (8 atoms, 1,734 k-points): 27 s on 4 vCPUs (AMD EPYC).", "r²SCAN single point (8 atoms, 864 k-points): 21 s on 4 vCPUs (AMD EPYC).", "Together these used 7.7 vCPU-minutes."]}}